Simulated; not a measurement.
{"formula": "CaO", "space_group": "Pm-3m", "property": "quasiparticle band gap", "method": {"name": "G₀W₀ from r²SCAN, without phonons or spin–orbit coupling", "program": "dft", "known_error": "In our tests on 25 oxides such as SnO₂, CaO and LaAlO₃, G₀W₀ from r²SCAN missed 12 measured band gaps by 0.4 eV on average, either way, and lay 0.3 above 13 edges of absorption."}, "notes": ["Excitons absorb light below this gap: by some tens of meV in a covalent semiconductor, by up to several tenths of an eV in an oxide, and by 1 to 4 eV where molecular ions or separate groups, such as NO₂⁻ or VO₄³⁻, hold them.", "The DFT code gives the quasiparticle levels, and our own scripts extrapolate them in plane waves and k-points and interpolate them onto a denser mesh of k-points."], "values": {"band_gap_eV": 5.47, "gap_type": "indirect", "valence_top_at": "M", "conduction_bottom_at": "Γ", "least_direct_gap_eV": 5.82, "least_direct_gap_at": "Γ", "numerical_error_eV": 0.06, "quasiparticle_weight_at_valence_top": 0.77, "quasiparticle_weight_at_conduction_bottom": 0.83, "gap_between_the_same_states_in_r²SCAN_eV": 3.28, "gap_between_the_same_states_with_bare_exchange_eV": 14.2}, "measured": ["Measured on CaO (Fm-3m): band gap 6.9 eV (direct, optical).", "Measured on CaO (rocksalt, Fm-3m): band gap 6.9 eV.", "Measured on CaO (NaCl type, Fm-3m): smallest direct gap 6.88 eV (single crystal, 2 K, direct gap at X point).", "Measured on CaO (phase not stated): smallest direct gap 6.93 eV (85 K, from exciton states)."], "structure": {"cell": {"a": 2.903}, "sites": [["Ca", "1a", 0, 0, 0], ["O", "1b", 0.5, 0.5, 0.5]], "relaxed_in": "r²SCAN", "starting_structure": "a calculated one from the Materials Cloud three-dimensional crystals database, as copied in the data set Massive Atomic Diversity"}, "ground_state": {"method": "r²SCAN", "program": "dft", "energy_above_hull_meV_per_atom": 477, "band_gap_eV": 3.28, "magnetic_order": "none"}, "notes_on_the_results": {"notes": ["On 256 k-points, with the screening and the empty bands cut off at 100 eV, G₀W₀'s gap is an unconverged 5.13 eV. Extrapolating the mesh, from 108 and 256 points, changes that by +0.01 eV. Extrapolating the basis, by runs with harder PAW files and cutoffs of up to 600 eV on a coarser mesh, changes it by +0.33 eV. The numerical error is about ±0.06 eV, mostly from the basis.", "The remaining notes are on the crystal's structure and ground state.", "The crystal lies 477 meV per atom above another structure of this formula, a measured one (COD 9006712) in space group Fm-3m."]}, "run_times": {"this_property": ["G₀W₀@r²SCAN quasiparticle energies with their ground state, 6 runs (2 atoms): from 4 s (256 k-points, 64 bands, 100 eV screening cutoff) to 9 s (16 k-points, 824 bands, 600 eV screening cutoff) on 4 vCPUs (AMD EPYC), summing to 33 s.", "r²SCAN single point with band energies (2 atoms, 500 k-points, bands at 8 k-points): 5 s on 4 vCPUs (Intel Xeon Platinum 8488C).", "Together these used 2.5 vCPU-minutes."]}}